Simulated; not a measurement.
{"formula": "HgSnSe", "space_group": "P3m1", "property": "phonon spectrum", "method": {"name": "harmonic phonons by finite displacements in r²SCAN+rVV10", "program": "The DFT code for the forces and phonopy 4.13 for the interpolation, with our own scripts for the force constants and sums", "known_error": "In our tests on crystals that r²SCAN makes metals without moments, the entropy at 298 K was typically 2% from the measured one and at worst 13% too low (13 crystals), the highest optical frequency at Γ, without any longitudinal shift, typically 4% and at worst 14% (14), and the zone's boundary wasn't tested."}, "notes": ["The force constants are from frozen waves at 4 distinct wavevectors, on a superlattice that is at least 8 Å across.", "The electrons are smeared by 0.15 eV, which weakens any anomaly that comes from the Fermi surface.", "On a superlattice under 10 Å across the displacements may be off by 5% or more, since it has few of the long waves on which they rest.", "The sums over the modes are given whether or not the crystal survives to each temperature, and leave out anharmonicity, thermal expansion and the electrons' part.", "The k-points can move a metal's low modes far: in our tests a denser mesh raised one by half in one metal, and made a large imaginary one real in another.", "An instability that the Fermi surface causes between the calculated wavevectors could be missed, as could a weak one to a uniform strain.", "The Debye temperature is that of a Debye spectrum with the same mean frequency, and can lie far from the usual one, which rests on the sound waves.", "The dispersion's lines are in the reciprocal axes of the conventional cell, and run from Γ up to the wave that doubles the primitive cell. A point with * is interpolated, which is least sure for the lowest branches, and can make a real mode imaginary. On a superlattice under 10 Å across, a low mode with * can be off by half or more, as one was in our test of HfVGe.", "The values leave out spin–orbit coupling."], "caution": "Some of these results are doubtful; see the notes after them.", "structure": {"cell": {"a": 4.23, "c": 5.324}, "sites": [["Hg", "1a", 0, 0, 0], ["Sn", "1b", "1/3", "2/3", 0.3514], ["Se", "1c", "2/3", "1/3", 0.6195]], "relaxed_in": "r²SCAN+rVV10", "starting_structure": "a calculated one from the Alexandria database"}, "values": {"has_imaginary_modes": false, "highest_frequency_cm-1": 168, "optical_frequencies_at_gamma_cm-1": [67, 67, 83, 96, 96, 131], "frequencies_at_zone_boundary_cm-1": {"L": [27, 31, 51, 73, 76, 81, 91, 123, 137], "A": [32, 32, 57, 57, 59, 68, 120, 120, 168], "M": [36, 38, 55, 68, 68, 79, 98, 111, 156]}, "dispersion_cm-1": {"(ζ, 0, 0)": {"ζ = 0": [0, 0, 0, 67, 67, 83, 96, 96, 131], "ζ = 1/8*": [14, 16, 25, 65, 66, 78, 99, 105, 132], "ζ = 1/4*": [29, 30, 44, 62, 64, 73, 105, 112, 138], "ζ = 3/8*": [35, 38, 51, 66, 66, 74, 105, 110, 151], "ζ = 1/2": [36, 38, 55, 68, 68, 79, 98, 111, 156]}, "(ζ, ζ, 0)": {"ζ = 0": [0, 0, 0, 67, 67, 83, 96, 96, 131], "ζ = 1/6*": [33, 34, 47, 62, 67, 73, 102, 122, 136], "ζ = 1/4*": [37, 40, 52, 70, 80, 82, 99, 125, 135], "ζ = 1/3*": [37, 40, 53, 74, 84, 96, 110, 120, 124], "ζ = 1/2": [36, 38, 55, 68, 68, 79, 98, 111, 156]}, "(0, 0, ζ)": {"ζ = 0": [0, 0, 0, 67, 67, 83, 96, 96, 131], "ζ = 1/8*": [10, 10, 18, 66, 66, 81, 100, 100, 137], "ζ = 1/4*": [20, 20, 36, 63, 63, 77, 109, 109, 151], "ζ = 3/8*": [28, 28, 51, 59, 59, 72, 117, 117, 163], "ζ = 1/2": [32, 32, 57, 57, 59, 68, 120, 120, 168]}}, "density_of_states": {"bin_width_cm-1": 10, "percent_of_modes": [0, 1, 4, 15, 9, 4, 15, 10, 6, 5, 9, 7, 5, 6, 3, 1, 0]}, "mean_frequency_cm-1": 77, "mean_frequency_by_element_cm-1": {"Hg": 49, "Sn": 85, "Se": 97}, "debye_temperature_of_the_mean_frequency_K": 148, "widest_gap_cm-1": 0, "zero_point_energy_meV_per_atom": 14.4, "vibrational_free_energy_meV_per_atom": {"50 K": 12, "100 K": 1, "200 K": -36, "298 K": -85, "600 K": -280, "1000 K": -598}, "vibrational_entropy_J_per_K_mol_atoms": {"50 K": 13.0, "100 K": 26.7, "200 K": 42.9, "298 K": 52.7, "600 K": 70.0, "1000 K": 82.7}, "isochoric_heat_capacity_J_per_K_mol_atoms": {"50 K": 16.7, "100 K": 22.2, "200 K": 24.2, "298 K": 24.6, "600 K": 24.9, "1000 K": 24.9}, "isochoric_specific_heat_at_298_K_J_per_g_K": 0.185, "mean_on_site_force_constant_N_per_m": {"Hg": 33, "Sn": 59, "Se": 48}, "rms_displacement_along_one_axis_at_298_K_Å": {"Hg": 0.152, "Sn": 0.14, "Se": 0.138}, "rms_displacement_along_one_axis_at_0_K_Å": {"Hg": 0.044, "Sn": 0.046, "Se": 0.051}, "rms_displacement_by_axis_at_298_K_Å": {"Hg": {"c": 0.133, "perpendicular to c": 0.16}, "Sn": {"c": 0.148, "perpendicular to c": 0.135}, "Se": {"c": 0.138, "perpendicular to c": 0.138}}}, "ground_state": {"method": "r²SCAN+rVV10", "program": "dft", "energy_above_hull_meV_per_atom": 82, "magnetic_order": "none"}, "notes_on_the_results": {"notes": ["The zone's boundary is listed only where a wave doubles the cell. The softest mode there has 65% of its kinetic energy on Hg, 23% on Sn and 11% on Se. Hg moves furthest.", "The spectrum has no gap wider than 6 cm⁻¹.", "It's calculated as a metal, without LO–TO splitting, so if the real crystal has a gap, the top of each band of modes may be too low.", "The remaining notes are on the crystal's structure and ground state.", "Another structure of this formula, one from Alexandria in space group Cmme, lies 39 meV per atom below the crystal.", "The ground state's bands, in r²SCAN+rVV10, touch or overlap only slightly, and that functional can close a real gap.", "Spin–orbit coupling takes the ground state's density of states at the Fermi level from 0.13 to 0.15 per eV per atom."]}, "run_times": {"this_property": ["r²SCAN+rVV10 single point (3 atoms, 2,304 k-points): 31 s on 4 vCPUs (AMD EPYC).", "r²SCAN+rVV10 single point, 21 runs: from 21 s (3 atoms, 2,304 k-points) to 42 s (6 atoms, 1,152 k-points) on 16 vCPUs, summing to 12 min.", "phonopy, phonon spectrum and thermal properties from given force constants (3 atoms): 2 s on 4 vCPUs (AMD EPYC).", "phonopy, phonon density of states from given force constants (3 atoms): 2 s on 4 vCPUs (AMD EPYC).", "phonopy, phonon dispersion from given force constants (3 atoms): 2 s on 4 vCPUs (AMD EPYC).", "Together these used 3.1 vCPU-hours."]}}